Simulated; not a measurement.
{"property": "capture of carriers at a defect's level", "host": "wurtzite GaN", "formula": "GaN", "space_group": "P6_3mc", "defect": "Ca on a site of Ga next to Cd on a site of Ga", "symbol": "Ca_Ga–Cd_Ga", "level": "(+1/0)", "series": ["Capture at the levels of Ca_Ga–Cd_Ga in wurtzite GaN", "Capture at the (+1/0) level of Ca_Ga in wurtzite GaN, alone and with a neighbouring defect", "Capture at the (+1/0) level of Cd_Ga in wurtzite GaN, alone and with a neighbouring defect"], "method": "Every value is calculated by DFT, and not measured, in our plane-wave PAW DFT code. Each is under its method's name: the screened hybrid HSE06; DD-r²SCAN, which is r²SCAN with a share of 1/ε∞ = 0.184 of unscreened exact exchange; the middle-range hybrid HISS; or plain r²SCAN, whose gap is too narrow. The cell has 156 sites, on r²SCAN's lattice, with one mean-value k-point and smooth cutoffs centred on 480 eV (HSE06 and HISS) and 510 eV (DD-r²SCAN and r²SCAN). Each charge's start came from a search of many sites, shapes and spins in r²SCAN and HSE06, on an earlier build. HSE06 relaxed those starts. To find two states that a downhill path joins, one charge's structure is then given the other charge and relaxed. Each method relaxed both states at those spins, and followed each along the line through the minima, with closed shells kept unpolarised. Lower electronic states were searched for at both minima's structures, and not at the other points. The points take a looser SCF tolerance than the default, which moved a test's energy by under 0.2 meV. Where the carrier leaves its orbital on the defect, the difference of the two curves is extended as a straight line. Levels have Kumagai and Oba's correction (Phys. Rev. B 89, 195205), and count from that method's own band edges. The ions beyond the cell are added, as a second vibration that a point charge displaces, to the relaxation energies, Huang–Rhys factors, light, barriers and cross-sections. Cross-sections follow Alkauskas, Yan and Van de Walle (Phys. Rev. B 90, 075202), on each method's anharmonic curves. All take HSE06's electron–phonon coupling with the bands within 26 meV of the edge, uncorrected for the cell's charge, and a point charge's Sommerfeld factor at HSE06's harmonic mean mass. That analysis is by our own code. There is no spin–orbit coupling, dispersion term, vibrational entropy or narrowing of the gap by vibrations.", "lab_check": {"result": "This kind missed most of the marks that were set before it was compared with measurements. Only its levels passed. The figures are HSE06's, mostly for Si, Ge and GaN, and no gate oxide or silicon nitride was checked.", "levels": "Passed in HSE06 and DD-r²SCAN, and missed in the other two. 55 of 57 were found, and missed by 0.13 eV on average (10% of the gap), and by up to 0.67. DD-r²SCAN's missed by 0.13, HISS's by 0.18 and r²SCAN's by 0.28. Differences within a host missed by 0.14 eV, which is 90% of their mean size, though those over 0.2 eV had the right sign in 93% of pairs. The only three in oxides (Ga₂O₃ and ZnO) were all about 0.4 eV too shallow (34 to 71% of their depth). HSE06's gaps of GaN and AlN are 8% too narrow, and the other hybrids' 5 to 16% too wide. Oxides' gaps may be further off.", "relaxation_energies": "Missed. 20 were too large by 0.17 eV on average (53% of the measured mean), as an offset and not a factor, and the other hybrids' were larger still. In GaN about 0.07 eV of that comes from how the measured ones are defined. Changes within a host were good to 28%, and those over 0.1 eV had the right sign in 96% of pairs. Ten phonon energies were 37% too low, largely as they leave out the ions beyond the cell.", "light": "Missed. All 16 energies were too low, by 0.45 eV on average (17%; DD-r²SCAN's missed by 12% and HISS's by 11%) and by up to 1.3 in ZnO, though changes over 0.2 eV within a host all had the right sign. Ten widths in GaN were within 11% on average, but their order was unreliable.", "cross_sections": "Missed badly. 30 of 44 got a value. The 16 that release under three times their relaxation energy were off by a median factor of 10, and by up to 10⁵. The other 14 were off by a median factor of about 6,000, and by up to 10¹⁰ or more, nearly all too low, as were all 7 at attractive centres.", "barriers": "Missed. The cross-sections' own had a value for only 11, which missed by 0.02 eV on average, or as much as their size. Of the 16 classical barriers on the curves, 8 were under 0.1 eV, and the rest were 0.12 to 2.3 eV. So a high barrier or a small cross-section here doesn't show that the real capture is slow."}, "known_error": "A random sample, of 69 levels of 25 defects, was repeated in HSE06 in a cell about twice as large, at one k-point. In gaps over 2 eV the levels moved by 0.3% of the gap on average, the relaxation energies by 1.5% of their mean and the barriers by 5% of theirs. In narrower gaps those were 1.3%, 7% and 27%, the last mostly in a few cases. Cross-sections typically moved under twofold, but at worst by over 10⁵ (in Ge). By the later, fuller set of those repeats, about one in nine distances between the minima, and one in seven Huang–Rhys factors, moved by 10% or more. Searching 26 crossings in all coordinates changed their barriers by about 20% of their mean, and lowered 5 by over 0.1 eV. In a small cell, VASP's HSE06 repeated 172 sums of the two relaxation energies to 0.3% of their mean in the wider gaps, and to 0.5% in the narrower. In one more it ended in another electronic state, and was 55% higher. A barrier that rests on an extended curve is rough. Searching 61 defects again, with three times the random moves, found a lower state at 7 of their 183 stable charges (4%).", "definitions": "Q is the mass-weighted distance along the straight line from the higher charge's minimum (x = 0) to the lower's (x = 1). A charge's relaxation energy is its energy at the other's structure above its own minimum. Its phonon energy is from the cell's curvature along Q about that minimum, and its Huang–Rhys factor counts the phonons in its relaxation. A barrier on the curves is the least classical energy at which the two states meet, with the carrier at its band's edge. Tunnelling or a crossing off the line can make a real activation energy far lower, and a repulsive centre's field adds to it. Marcus's is (released − λ)²/4λ, for the mean relaxation energy λ, where the two are within twofold. A capture is inverted if it releases more than the final charge's relaxation energy. Light's energies are vertical ones, between the level and that band's edge. They're given where they lie in the gap and both charges keep the carrier on the defect, and don't show that it glows. A width is at half height, for a Gaussian. It takes one vibration along the line for all those in the cell, and so is narrower than they would give wherever soft and stiff ones both take part. A cross-section is for direct capture by many phonons alone, into one final structure, and is the coefficient over √(3kT/m), with the density-of-states mass. It leaves out capture through excited or hydrogen-like states, other vibrations, Auger capture and light, so a real one can be far larger. The carrier is taken to be in its band, though many oxides trap holes by themselves. A host's atom between the sites, with an empty site beside it, has sometimes just swung aside by about 1 Å, with its bonds whole. A small v is a vacancy.", "notes_with_values_in_HSE06_unless_they_name_another_method": ["Some of these results are doubtful; see the notes after them."], "band_gap_eV": {"HSE06": 3.21, "DD-r²SCAN": 3.69, "HISS": 4.06, "r²SCAN": 2.36}, "level_above_valence_band_eV": {"HSE06": 0.04, "DD-r²SCAN": 0.26, "HISS": 0.26, "r²SCAN": -0.15}, "distance_between_the_minima_u½Å": {"HSE06": 1.22, "DD-r²SCAN": 1.35, "HISS": 1.75, "r²SCAN": 0.49}, "longest_move_of_an_atom_Å": {"HSE06": 0.05, "DD-r²SCAN": 0.07, "HISS": 0.09, "r²SCAN": 0.04}, "part_of_each_relaxation_energy_from_ions_beyond_the_cell_eV": 0.14, "states": [{"charge": 1, "net_spin_μB": 1, "structure_in_HSE06": "One Ca lies on a 4-fold site of Ga, with 4 N at 2.19 to 2.26 Å. One Cd lies on a 4-fold site of Ga, with 4 N at 2.12 to 2.19 Å. Those two atoms are 3.14 Å apart.", "relaxation_is_a_rough_one_from_an_extended_curve_in": "HSE06 and DD-r²SCAN", "relaxation_energy_eV": {"HSE06": 0.28, "DD-r²SCAN": 0.31, "HISS": 0.47, "r²SCAN": 0.15}, "phonon_energy_meV": {"HSE06": 29, "DD-r²SCAN": 30, "HISS": 32, "r²SCAN": 19}, "Huang_Rhys_factor": {"HSE06": 6.2, "DD-r²SCAN": 7.3, "HISS": 12.0, "r²SCAN": 2.1}}, {"charge": 0, "net_spin_μB": 0, "structure_in_HSE06": "One Ca lies on a 4-fold site of Ga, with 4 N at 2.19 to 2.26 Å. One Cd lies on a 4-fold site of Ga, with 4 N at 2.14 to 2.20 Å. Those two atoms are 3.15 Å apart.", "relaxation_energy_eV": {"HSE06": 0.35, "DD-r²SCAN": 0.42, "HISS": 0.63, "r²SCAN": 0.16}, "phonon_energy_meV": {"HSE06": 34, "DD-r²SCAN": 36, "HISS": 38, "r²SCAN": 24}, "Huang_Rhys_factor": {"HSE06": 7.5, "DD-r²SCAN": 9.2, "HISS": 14.0, "r²SCAN": 2.2}}], "electron_capture": {"reaction": "Ca_Ga–Cd_Ga(+1) + e⁻ → Ca_Ga–Cd_Ga(0)", "centre": "attractive", "energy_released_eV": {"HSE06": 3.18, "DD-r²SCAN": 3.43, "HISS": 3.8, "r²SCAN": 2.52}, "barrier_rests_on_an_extended_curve_in": "HSE06, DD-r²SCAN, HISS and r²SCAN", "barrier_on_the_curves_eV": {"HSE06": "over 2.5", "DD-r²SCAN": "over 2.5", "HISS": "over 2.5", "r²SCAN": "over 2.5"}, "Marcus's_barrier_eV": {"HSE06": "over 2.5", "DD-r²SCAN": "over 2.5", "HISS": "over 2.5", "r²SCAN": "over 2.5"}, "emitted_light_eV": {"HSE06": 2.83, "DD-r²SCAN": 3.01, "HISS": 3.17, "r²SCAN": 2.36}, "its_width_at_0_K_eV": {"HSE06": 0.34, "DD-r²SCAN": 0.37, "HISS": 0.42, "r²SCAN": 0.27}, "doubts_on_the_cross_section": "In HSE06 the capture releases over three times its relaxation energy, where one vibration gives far too little, and other routes usually take over. The coupling along the line is very weak, as it is where symmetry forbids it, so other vibrations, or a band just past the edge, may carry the capture. An attractive centre often captures much faster through its hydrogen-like states.", "direct_multiphonon_cross_section_at_300_K_cm²": {"HSE06": "under 1e-24", "DD-r²SCAN": "under 1e-24", "HISS": "under 1e-24", "r²SCAN": "under 1e-24"}, "in_HSE06": {"coupling_eV_per_u½Å": 0.0001, "coupling_taken_at": "Ca_Ga–Cd_Ga(+1)", "Sommerfeld_factor_at_300_K": 7.4}}, "hole_capture": {"reaction": "Ca_Ga–Cd_Ga(0) + h⁺ → Ca_Ga–Cd_Ga(+1)", "centre": "neutral", "energy_released_eV": {"HSE06": 0.04, "DD-r²SCAN": 0.26, "HISS": 0.26, "r²SCAN": -0.15}, "barrier_rests_on_an_extended_curve_in": "DD-r²SCAN", "barrier_on_the_curves_eV": {"HSE06": 0.06, "DD-r²SCAN": 0.0, "HISS": 0.03, "r²SCAN": 0.15}, "Marcus's_barrier_eV": {"HSE06": 0.06, "DD-r²SCAN": 0.01, "HISS": 0.04, "r²SCAN": 0.15}, "absorbed_light_that_frees_the_carrier_eV": {"HSE06": 0.38, "DD-r²SCAN": 0.68, "HISS": 0.89}, "doubts_on_the_cross_section": "A value over 3.2e-14 cm² passes what s-wave scattering allows at 300 K, so it only shows that the capture is very fast.", "direct_multiphonon_cross_section_at_300_K_cm²": {"HSE06": 5.7e-15, "DD-r²SCAN": 7.5e-14, "HISS": 3.7e-14, "r²SCAN": 5.5e-17}, "its_range_among_the_hybrids_in_decades": 1.1, "in_HSE06": {"coupling_eV_per_u½Å": 0.096, "coupling_taken_at": "Ca_Ga–Cd_Ga(+1)", "Sommerfeld_factor_at_300_K": 1.0, "coefficient_at_300_K_cm³_per_s": 5.8e-08, "cross_section_cm²": {"150 K": 5.4e-15, "450 K": 6.4e-15}, "its_activation_energy_near_300_K_eV": 0.01}}, "agreement_between_methods": {"the_level_lies": {"in the gap's lower half": "HSE06, DD-r²SCAN and HISS", "outside the gap": "r²SCAN"}, "the_lower_barrier_on_the_curves_is": {"the hole's": "HSE06, DD-r²SCAN, HISS and r²SCAN"}, "the_electron's_capture_is": {"inverted": "HSE06, DD-r²SCAN, HISS and r²SCAN"}, "the_hole's_capture_is": {"not inverted": "HSE06, DD-r²SCAN, HISS and r²SCAN"}, "range_of_λ_among_the_hybrids_as_percent_of_its_mean": 58}, "atoms_in_HSE06": {"orbital_that_takes_the_carrier": "By Löwdin's projections at x = 0.5 and one k-point, which can make like atoms differ, it has 27% on N4 (mostly p) and 22% on N3 (mostly p), and 12% on the half of the atoms that is furthest from the defect.", "bonds_and_near_distances_that_change_most_Å_from_+1_to_0": ["N1–Ca1 3.113 → 3.056", "N4–Ga3 1.947 → 1.897", "Ga2–N3 1.941 → 1.892", "N2–Cd1 2.157 → 2.202", "N4–Cd1 2.186 → 2.142", "N1–Cd1 2.118 → 2.158"], "columns": "atom | place at x = 0, in Å from the defect's middle | move to x = 1, in Å | moments at x = 0 and 1, in μB | Bader charges likewise", "nearest_atoms": ["Ca1 | -0.81 0.43 1.27 | 0.00 0.00 -0.04 | -0.02 -0.02 | 1.48 1.48", "Cd1 | 0.81 -0.43 -1.27 | 0.05 -0.02 -0.02 | 0.11 0.05 | 1.03 1.01", "N1 | -0.95 0.60 -1.84 | 0.00 -0.01 0.02 | 0.00 -0.01 | -1.63 -1.65", "N2 | 1.14 -0.61 0.85 | 0.00 0.00 0.04 | 0.61 0.63 | -1.32 -1.32", "N3 | 0.88 -2.50 -1.89 | -0.03 -0.01 0.01 | 0.30 0.04 | -1.48 -1.63", "N4 | 2.66 0.57 -1.90 | -0.01 0.02 0.02 | 0.38 0.04 | -1.43 -1.63", "N5 | -0.75 2.54 0.70 | 0.00 0.01 0.00 | -0.01 -0.01 | -1.73 -1.74", "N6 | -0.74 0.46 3.50 | 0.00 0.00 -0.02 | 0.00 0.01 | -1.73 -1.74", "N7 | -2.70 -0.64 0.63 | -0.01 -0.01 0.00 | -0.65 -0.65 | -1.33 -1.33", "Ga1 | 2.47 0.48 -3.84 | 0.00 0.01 0.05 | 0.01 0.00 | 1.69 1.69", "Ga2 | -0.77 -3.23 -1.18 | 0.02 -0.01 -0.02 | 0.01 0.00 | 1.69 1.70", "Ga3 | 2.45 2.36 -1.16 | 0.03 -0.01 -0.02 | 0.01 0.00 | 1.69 1.69", "Ga4 | 4.11 -0.47 -1.17 | -0.03 0.04 -0.02 | 0.01 0.00 | 1.70 1.70"]}, "curves_in_HSE06": {"columns": "x | Q in u½Å | the cell's energy in eV above its own minimum, of Ca_Ga–Cd_Ga(+1) | of Ca_Ga–Cd_Ga(0). Brackets mark a point that the curve leaves out, as one charge's electrons are changing their state there or before it, and a dash one that wasn't obtained.", "points": ["-4.07 | -4.96 | 2.593 | –", "-2.97 | -3.62 | 1.394 | –", "-1.94 | -2.37 | 0.600 | (1.288)", "-0.98 | -1.19 | 0.151 | 0.779", "0.00 | 0.00 | 0.000 | 0.205", "0.25 | 0.30 | 0.009 | 0.116", "0.50 | 0.61 | 0.036 | 0.052", "0.75 | 0.91 | 0.077 | 0.013", "1.00 | 1.22 | (0.126) | 0.000", "1.82 | 2.22 | (0.340) | 0.144", "2.66 | 3.25 | – | 0.608", "3.51 | 4.28 | – | 1.408", "4.38 | 5.34 | – | 2.609"]}, "host_crystal": {"primitive_cell_Å": ["3.1839 0.0000 0.0000", "-1.5920 2.7574 0.0000", "0.0000 0.0000 5.1846"], "supercell_matrix": [[3, -1, 1], [-2, -3, 2], [1, -2, -2]], "nearest_image_Å": 12.6, "means_over_directions_in_r²SCAN": {"optical_permittivity": 5.43, "static_permittivity": 9.95, "mean_longitudinal_optical_phonon_meV": 91}, "masses_of_one_band_and_valley_in_HSE06": {"electron": {"density_of_states": 0.2, "harmonic_mean": 0.2}, "hole": {"density_of_states": 1.4, "harmonic_mean": 0.51}}}, "notes_on_the_results": {"notes_with_values_in_HSE06_unless_they_name_another_method": ["In the search for starts Ca_Ga–Cd_Ga(+1) had another spin within 0.1 eV, so its spin is undecided.", "Ca_Ga–Cd_Ga(+1) has opposed moments, and may be a broken-symmetry stand-in for its true spin state.", "In the search for starts Ca_Ga–Cd_Ga(0) had another spin within 0.1 eV, so its spin is undecided.", "In r²SCAN the search's lowest Ca_Ga–Cd_Ga(0) had a net spin of 2 μB, but that method's values here are at HSE06's spin.", "Ca_Ga–Cd_Ga(0) has opposed moments, and may be a broken-symmetry stand-in for its true spin state.", "In r²SCAN the level lies outside the gap, so one of the two charges would give up its carrier to a band.", "In r²SCAN the carrier's orbital reaches across much of the cell, so its values may depend on the cell's size."]}, "run_times": ["HSE06 relaxation and search for lower electronic states in our DFT code, 3 runs (156 atoms): 25 to 29 s each on one H100.", "HSE06 in our DFT code: both charges' relaxations, the points of both curves, and the searches for lower electronic states (156 atoms): 247 s on one H100.", "HSE06 relaxation of the perfect supercell, and band edges in the primitive cell, in our DFT code (156 atoms): 19 s on one H200.", "HSE06 electron–phonon couplings with the band edges in our DFT code (156 atoms): 190 s on one H100.", "DD-r²SCAN in our DFT code: both charges' relaxations, the points of both curves, and the searches for lower electronic states (156 atoms): 277 s on one H100.", "DD-r²SCAN relaxation of the perfect supercell, and band edges in the primitive cell, in our DFT code (156 atoms): 17 s on one H200.", "HISS in our DFT code: both charges' relaxations, the points of both curves, and the searches for lower electronic states (156 atoms): 343 s on one H100.", "HISS relaxation of the perfect supercell, and band edges in the primitive cell, in our DFT code (156 atoms): 28 s on one H200.", "r²SCAN in our DFT code: both charges' relaxations, the points of both curves, and the searches for lower electronic states (156 atoms): 2,018 s on 32 vCPUs (AMD EPYC 9755).", "r²SCAN relaxation of the perfect supercell, and band edges in the primitive cell, in our DFT code (156 atoms): 12 s on one H200."]}